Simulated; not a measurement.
{"formula": "CsYbGeTe3", "space_group": "Cmcm", "property": "electric field gradients and quadrupole couplings", "method": {"name": "r²SCAN+rVV10", "program": "dft", "known_error": "In our tests on 74 crystals, none a known magnet or with a U, 83 quadrupole couplings lay typically 10% from the measured ones, but small ones can be far off, and in four salts with nearly degenerate d orbitals Fe's Mössbauer splittings were mostly 1.6 to 3 times too large."}, "notes": ["The gradients are for atoms at rest. Vzz is the tensor's principal value of largest size. A coupling is the size of eQVzz/h, for the isotope's tabulated quadrupole moment Q (Stone, IAEA, INDC(NDS)-0833, 2021). A site's number counts its element's sites in the structure's order.", "Spin–orbit coupling is left out, which can move the gradients at and beside Yb and Te. In our tests it moved some heavy elements' by next to nothing, and Bi's in Bi₂Se₃ by over half.", "The gradients are those of the magnetic state, whose order, uneven filling of the orbitals or slight distortion can give a site a gradient or an asymmetry that the structure's symmetry forbids. Where it makes a site's atoms differ, the largest is given. An NQR line leaves out the hyperfine field of that order, which would split it.", "The remaining notes are on the crystal's structure and ground state.", "r²SCAN binds trivalent Yb too weakly, by about 0.6 eV for each Yb atom beyond its usual error, and divalent YbCl₂ by 0.4, in our tests against measurement. It also puts Yb's filled 4f levels too high, which narrows the gap of a compound of divalent Yb or closes it.", "r²SCAN+rVV10 can give a metal moments that are too large, or that the real one lacks, and can choose the wrong order."], "caution": "Some of these results are doubtful; see the notes after them.", "values": {"sites": {"Cs": {"Vzz_1e21_V_per_m2": -1.86, "asymmetry": 0.2, "Vzz_axis": "along a", "isotope": "133Cs", "quadrupole_coupling_size_MHz": 0.154, "highest_NQR_line_MHz": 0.033}, "Yb": {"Vzz_1e21_V_per_m2": null}, "Ge": {"Vzz_1e21_V_per_m2": 4.87, "asymmetry": 0.67, "isotope": "73Ge", "quadrupole_coupling_size_MHz": 23.1, "highest_NQR_line_MHz": 3.7}, "Te1": {"Vzz_1e21_V_per_m2": 47.0, "asymmetry": 0.21}, "Te2": {"Vzz_1e21_V_per_m2": 45.8, "asymmetry": 0.26}}}, "structure": {"cell": {"a": 4.949, "b": 15.72, "c": 11.616}, "sites": [["Cs", "4c", 0, 0.2526, 0.25], ["Yb", "4a", 0, 0, 0], ["Ge", "4c", 0, 0.5203, 0.25], ["Te", "4c", 0, 0.9398, 0.25], ["Te", "8f", 0, 0.378, 0.5645]], "relaxed_in": "r²SCAN+rVV10", "starting_structure": "a calculated one from the Open Quantum Materials Database"}, "ground_state": {"method": "r²SCAN+rVV10", "program": "dft", "energy_above_hull_meV_per_atom": 42, "magnetic_order": "ferromagnetic", "kind_of_order_is_decided_in_this_method": false}, "notes_on_the_results": {"notes": ["In 10²¹ V/m², Vzz comes out as −5.93 (asymmetry 0.71) at Yb. That isn't given as a value, since the f shell may be partly filled, and this calculation can't be relied on for which of its orbitals are filled.", "At Ge, Te1 and Te2, a coarser mesh of k-points may change the gradient by up to a quarter, or by 0.04 × 10²¹ V/m² where it is small.", "The remaining notes are on the crystal's structure and ground state.", "The magnetic order is undecided, since the lowest states are too close to rank with confidence.", "Spin–orbit coupling takes the ground state's density of states at the Fermi level from 0.79 to 1.02 per eV per atom. So large a change may come from a sharp peak, and is then unreliable."]}, "run_times": {"this_property": ["r²SCAN+rVV10 single point with electric field gradients, 2 runs (12 atoms, spin-polarised): 2.0 min (240 k-points) and 2.8 min (432 k-points) on 16 vCPUs (Intel Xeon)."]}}